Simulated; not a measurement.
{"formula": "Rh3PbH", "space_group": "Pm-3m", "property": "relaxed structure and formation energy", "method": {"name": "r²SCAN", "program": "our DFT code", "known_error": "On compounds other than oxides and halides in our tests, it missed measured formation enthalpies by 0.06 eV per atom and volumes by 1.6% on average. Its competing phases and elements may have used any of our builds. Put on one zero, their energies agreed within 0.13 meV per atom in nine of ten, but about one magnetic run in fifty ended in another state."}, "notes": ["A learned potential took the relaxation's first steps, and DFT finished it. No distortion of lower symmetry was looked for, except any that an order of spins or orbitals brings, so the crystal may be unstable against one.", "The hull is built from a list of measured and predicted phases of these elements, in the same method. Most of those were relaxed by a learned potential and then loosely by DFT, which in a few left the potential's cell as it was.", "In our tests the cohesive energies of 22 transition metals missed by 0.4 eV per atom on average, and a compound carries its elements' errors in proportion.", "Without spin–orbit coupling, which lowers free atoms of Tl, Pb, Bi and Po, the cohesive energy is too high.", "The states at the Fermi level are averaged over about 0.1 eV.", "The formation energy leaves out zero-point energy, which matters with so much hydrogen.", "The formation energy is relative to fcc Rh, fcc Pb and H₂ molecules.", "Our list of phases has no other structure of this formula, so none was compared."], "values": {"formation_energy_eV_per_atom": -0.082, "energy_above_hull_meV_per_atom": 0, "cohesive_energy_eV_per_atom": 4.38, "band_gap_eV": 0.0, "states_at_fermi_level_per_eV_per_atom": 0.52, "unenhanced_sommerfeld_coefficient_mJ_per_K2_per_mol_of_atoms": 1.23, "density_g_per_cm3": 13.14, "volume_Å3_per_atom": 13.07, "magnetic_order": "none", "formation_energy_with_spin_orbit_eV_per_atom": -0.064, "band_gap_with_spin_orbit_eV": 0.0, "states_at_fermi_level_with_spin_orbit_per_eV_per_atom": 0.52, "dimensions_of_bonding": 3, "is_polar": false, "nearest_neighbours_Å": {"Rh–H": 2.01, "Rh–Pb": 2.85}, "neighbours": {"Rh": "2 H at 2.01 Å (180° apart), 8 Rh at 2.85 Å and 4 Pb at 2.85 Å", "Pb": "12 Rh at 2.85 Å [cuboctahedron]", "H": "6 Rh at 2.01 Å [HRh₆ octahedron]"}, "lowest_mixture_of_other_formulas": [{"formula": "RhPb", "space_group": "P-62m", "share_of_atoms": 0.4, "formation_energy_eV_per_atom": -0.156, "structure_is_from": "our own calculations"}, {"formula": "Rh", "share_of_atoms": 0.325}, {"formula": "Rh3H8", "space_group": "I4/mmm", "share_of_atoms": 0.275, "formation_energy_eV_per_atom": -0.03, "structure_is_from": "our own calculations"}], "energy_above_that_mixture_meV_per_atom": -11}, "structure": {"cell": {"a": 4.028}, "sites": [["Rh", "3c", 0, 0.5, 0.5], ["Pb", "1a", 0, 0, 0], ["H", "1b", 0.5, 0.5, 0.5]], "relaxed_in": "r²SCAN", "before_relaxation": {"source": "a calculated one from the Open Quantum Materials Database", "space_group": "Pm-3m", "cell": {"a": 4.068}, "sites": [["Rh", "3c", 0, 0.5, 0.5], ["Pb", "1a", 0, 0, 0], ["H", "1b", 0.5, 0.5, 0.5]]}}, "notes_on_the_results": {"notes": ["The values with spin–orbit coupling rest on a further run, with no atom moved. All the others leave it out. In our tests on six compounds, our DFT code and VASP differed by 0.01 eV per atom on average in the coupling's effect on the formation energy. The coupling's change in the states at the Fermi level is only rough, above all near a band's edge, since its tetrahedra aren't corrected for the bands' curvature.", "The RhPb in the mixture lies 9 meV per atom below a measured form, which is in space group P6/mmm (COD 1537877).", "The relaxed crystal is itself among the listed phases, one from OQMD.", "No lower state came from starting with parallel or opposed spins. The first, coarse run had moments, which died in the relaxation."]}, "run_times": {"relaxation_and_ground_state": ["The learned potential PET-MAD, first guess at the structure, which DFT may not use (5 atoms): 22 s on 4 vCPUs (AMD EPYC).", "Our DFT code, r²SCAN single point, 11 runs: from 6 s (5 atoms, 500 k-points, light settings) to 18 s (10 atoms, 216 k-points, spin-polarised, light settings) on 4 vCPUs (Intel Xeon), summing to 1.7 min.", "Our DFT code, r²SCAN relaxation, 2 runs (5 atoms, 9×9×9 k-mesh, spin-polarised, 4 steps): 16 to 19 s each on 4 vCPUs (Intel Xeon).", "Our DFT code, r²SCAN single point with band energies (5 atoms, 686 k-points, bands at 140 k-points): 11 s on 4 vCPUs (Intel Xeon).", "Our DFT code, r²SCAN single point with density of states (5 atoms, 7×7×7 k-mesh, 14×14×14 k-mesh for the density of states): 10 s on 4 vCPUs (Intel Xeon).", "Our DFT code, r²SCAN+SOC single point with density of states (5 atoms, 7×7×7 k-mesh, 14×14×14 k-mesh for the density of states): 8 s on 16 vCPUs (Intel Xeon).", "Together these used 14 vCPU-minutes."]}}